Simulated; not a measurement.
{"formula": "CaNbSi2O7", "space_group": "C2", "property": "Bader charges", "method": {"name": "r²SCAN, with Bader's analysis of the density", "program": "our DFT code", "known_error": "In our tests on over 100 crystals, our DFT code's and VASP's mean charges of an element differed by 0.01 e in the median, and by about 0.3 e at most, in perchlorates, where our DFT code's match a calculation with all the electrons."}, "notes": ["Sites are numbered by element in the order of the structure's list, and are given only where an element's atoms differ by 0.05 e or more.", "A Bader charge is not an oxidation state: in a salt it's usually smaller, and in an alloy it also counts how the atoms share the space.", "Our own script averages the atoms' charges, and gives any maximum of the density on a bond between two like atoms of a non-metal or metalloid to those atoms.", "The remaining notes are on the crystal's structure and ground state.", "r²SCAN can choose the wrong magnetic order, or give one to a crystal that really has none."], "caution": "The crystal's structure or ground state is in some doubt; see the notes after the results.", "structure": {"cell": {"a": 6.786, "b": 8.62, "c": 4.635, "beta": 100.37}, "sites": [["Ca", "2a", 0, 0, 0], ["Nb", "2a", 0, 0.6116, 0], ["Si", "4c", 0.2139, 0.2865, 0.4191], ["O", "2b", 0, 0.2257, 0.5], ["O", "4c", 0.126, 0.7954, 0.2796], ["O", "4c", 0.189, 0.4469, 0.2357], ["O", "4c", 0.2271, 0.6457, 0.7896]], "relaxed_in": "r²SCAN", "starting_structure": "a calculated one from the Open Quantum Materials Database"}, "values": {"mean_charges_e": {"Ca": 1.64, "Nb": 2.58, "Si": 3.33, "O": -1.55}, "charges_of_unlike_sites_e": {"O1": -1.7, "O2": -1.55, "O3": -1.55, "O4": -1.49}, "mean_basin_volumes_Å3": {"Ca": 12.0, "Nb": 10.8, "Si": 2.8, "O": 15.0}}, "ground_state": {"method": "r²SCAN", "program": "our DFT code", "energy_above_hull_meV_per_atom": 44, "magnetic_order": "ferromagnetic", "kind_of_order_is_decided_in_this_method": false}, "notes_on_the_results": {"notes": ["The remaining notes are on the crystal's structure and ground state.", "The magnetic order is undecided, since the lowest states are too close to rank with confidence.", "The gap depends on the order: in r²SCAN and on the same k-points, another state, with opposed spins and no net moment, has a gap that is 0.15 eV wider.", "Without a U, the gap in r²SCAN of a compound with moments on an open d shell can be several times too narrow."]}, "run_times": {"this_property": ["Our DFT code, r²SCAN single point with Bader charges (11 atoms, 360 k-points, spin-polarised): 44 s on 16 vCPUs (AMD EPYC)."]}}